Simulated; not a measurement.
{"formula": "K2Sn2O3", "space_group": "I2_13", "property": "relaxed structure and formation energy", "method": {"name": "r²SCAN", "program": "dft", "known_error": "On oxides and halides in our tests, it missed measured formation enthalpies by 0.07 eV per atom and volumes by 1% on average. Its competing phases and elements may have used any of our builds. Put on one zero, their energies agreed within 0.13 meV per atom in nine of ten, but about one magnetic run in fifty ended in another state."}, "notes": ["A learned potential took the relaxation's first steps, and DFT finished it. No distortion of lower symmetry was looked for, except any that an order of spins or orbitals brings, so the crystal may be unstable against one.", "The values with spin–orbit coupling rest on a further run, with no atom moved. All the others leave it out.", "The hull is built from a list of measured and predicted phases of these elements, in the same method. Most of those were relaxed by a learned potential and then loosely by DFT, which in a few left the potential's cell as it was.", "The formation energy is relative to bcc K, grey Sn and O₂ molecules.", "The gap in r²SCAN is typically 20 to 30% too narrow, by our tests."], "structure": {"cell": {"a": 8.362}, "sites": [["K", "8a", 0.0093, 0.0093, 0.0093], ["Sn", "8a", 0.2449, 0.2449, 0.2449], ["O", "12b", 0.2668, 0, 0.25]], "relaxed_in": "r²SCAN", "before_relaxation": {"source": "a calculated one from the Materials Project", "space_group": "I2_13", "cell": {"a": 8.357}, "sites": [["K", "8a", 0.0097, 0.0097, 0.0097], ["Sn", "8a", 0.2457, 0.2457, 0.2457], ["O", "12b", 0.268, 0, 0.25]]}}, "values": {"formation_energy_eV_per_atom": -1.591, "energy_above_hull_meV_per_atom": 0, "cohesive_energy_eV_per_atom": 3.98, "band_gap_eV": 1.5, "gap_is_direct": false, "least_direct_gap_eV": 1.54, "density_g_per_cm3": 4.13, "volume_Å3_per_atom": 20.88, "magnetic_order": "none", "formation_energy_with_spin_orbit_eV_per_atom": -1.585, "band_gap_with_spin_orbit_eV": 1.41, "least_direct_gap_with_spin_orbit_eV": 1.41, "dimensions_of_bonding": 3, "is_polar": false, "nearest_neighbours_Å": {"Sn–O": 2.06, "K–O": 2.87}, "neighbours": {"K": "6 O (3 at 2.87 and 3 at 2.95 Å)", "Sn": "3 O at 2.06 Å [SnO₃ trigonal pyramid]", "O": "2 Sn at 2.06 Å (170° apart) and 4 K (2 at 2.87 and 2 at 2.95 Å)"}, "shortest_distances_of_other_pairs_Å": {"K–Sn": 3.41}, "lowest_mixture_of_other_formulas": [{"formula": "K2SnO2", "space_group": "P2_12_12_1", "share_of_atoms": 0.571, "formation_energy_eV_per_atom": -1.558, "structure_is_by_analogy": true}, {"formula": "K2Sn3O7", "space_group": "Pnma", "share_of_atoms": 0.343, "formation_energy_eV_per_atom": -1.886, "structure_is_from": "the Materials Project"}, {"formula": "Sn", "share_of_atoms": 0.086}], "energy_above_that_mixture_meV_per_atom": -54}, "measured": ["Measured on K2Sn2O3 (rhombohedral, R-3m): density 3.98 g/cm³.", "Measured on K2Sn2O3 (R-3m): volume 21.28 Å³/atom (diffraction)."], "notes_on_the_results": {"notes": ["Through its 3 O, Sn shares corners with 3 Sn (Sn–O–Sn 170°). That count leaves out K.", "Another structure of this formula, a measured one (COD 1527186) in space group R-3m, lies 5 meV per atom above the crystal, which counts as a tie, and its volume is about 2% larger.", "The relaxed crystal is itself among the listed phases, one from the Materials Project, and the Materials Project or the COD lists a sample in its space group.", "No moments survive from a start with parallel spins.", "The band gap is indirect, from H to a point near k = (0.83, 0, 0). At their nearest, the two edges' k-points lie 0.13 Å⁻¹ apart. The least direct gap lies at H. Here k is in the reciprocal axes of the conventional cell."]}, "run_times": {"relaxation_and_ground_state": ["r²SCAN single point, 3 runs (14 atoms): from 7 s (3×3×3 k-mesh) to 15 s (32 k-points, spin-polarised) on 4 vCPUs (AMD EPYC), summing to 35 s.", "r²SCAN relaxation (14 atoms, 32 k-points, 5 steps): 15 s on 4 vCPUs (AMD EPYC).", "r²SCAN single point with band energies, 3 runs (14 atoms, 32 k-points): from 14 s (bands at 22 k-points) to 19 s (bands at 30 k-points) on 4 vCPUs (AMD EPYC), summing to 47 s.", "r²SCAN+SOC single point with band energies (14 atoms, 3×3×3 k-mesh, bands at 8 k-points): 13 s on 16 vCPUs (AMD EPYC).", "Together these used 9.9 vCPU-minutes."]}}